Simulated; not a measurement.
{"formula": "SrCaNiZn", "space_group": "R3m", "property": "orbital make-up of the electronic states", "method": {"name": "r²SCAN+rVV10, with Löwdin's projections of the states", "program": "our DFT code", "known_error": "In our tests on 61 crystals, our DFT code and VASP agreed within 0.05 eV on a centre and 1 point on a share nine times in ten, but another choice of orbitals often changes a share by 10 to 60% of itself, and typically moves a centre by 0.1 eV, or by 0.3 for an early metal's d and 0.7 for a metal's p."}, "notes": ["Our DFT code projects the states on free atoms' orbitals, made orthogonal by Löwdin's method, and our own script averages over energy, so counts and shares are approximate.", "A shell's centre is the mean energy of the middle 80% of its filled states, over all its element's atoms, and its marks are the means around their 10% and 90% points. Its count includes its share of the bonds, so a formally empty shell has one too.", "In our tests against measurement (in arXiv:1505.05245 and arXiv:2007.11150), r²SCAN put the d states of Zn and Cd 1.6 to 3.2 eV too high.", "Energies are from the Fermi level, and states are counted down to −12 eV, or −17 for Zn 3d. A shell may have gaps between its marks, so its centre is a mean and needn't be a level. Weight in a distant band can pull a mark far out, and the centre too.", "Densities of states are of both spins, and are converged to about 5%, except beside narrow peaks and in dips. Those at the Fermi level are averaged over about 0.1 eV, so beside a steep edge they take in its tail.", "The empty d shells of Sr and Ca are projected on for the shares, and not for the counts.", "The d shells of Sr and Ca are wide enough to take in part of the neighbours' states, so their weight at the Fermi level can be too high."], "caution": "Some of these results are doubtful; see the notes after them.", "structure": {"cell": {"a": 4.174, "c": 22.598}, "sites": [["Sr", "3a", 0, 0, 0], ["Ca", "3a", 0, 0, 0.1741], ["Ni", "3a", 0, 0, 0.4256], ["Zn", "3a", 0, 0, 0.7595]], "relaxed_in": "r²SCAN+rVV10", "starting_structure": "a calculated one from the Alexandria database"}, "values": {"filled_shells": {"Ni 3d": {"electrons_per_atom": 9.2, "centre_eV": -1.56, "lower_mark_eV": -2.2, "upper_mark_eV": -1.0}, "Zn 3d": {"electrons_per_atom": 10.0, "centre_eV": -7.39, "lower_mark_eV": -7.5, "upper_mark_eV": -7.3}}, "states_at_the_fermi_level_per_eV_per_atom": 0.59, "mean_states_per_eV_per_atom_in_ranges_from_the_fermi_level": {"−1.5 to 0 eV": 1.16, "−0.3 to 0 eV": 0.52, "0 to 0.3 eV": 0.73, "0 to 1.5 eV": 0.83}, "shares_at_the_fermi_level_percent": {"Sr 4d": 25, "Ca 3d": 17, "Ni 3d": 16, "the rest": 41}, "states_at_the_fermi_level_per_eV_per_atom_of_its_element": {"Sr 4d": 0.59, "Ca 3d": 0.4, "Ni 3d": 0.38, "Zn 3d": 0.009}}, "ground_state": {"method": "r²SCAN+rVV10", "program": "our DFT code", "energy_above_hull_meV_per_atom": 32, "magnetic_order": "none"}, "notes_on_the_results": {"notes": ["Within 1.5 eV of the Fermi level the density of states, per eV and atom and averaged over about 0.1 eV, is highest (4.49) at −1.40 eV. It stays above half of that from −1.63 to −1.27 eV, which reaches beyond those 1.5 eV. Within 1.5 eV of the Fermi level it is lowest (0.35) at −0.85 eV.", "The rest of the states lies in shells that aren't named, such as most elements' outer s, or in no orbital, as between the atoms. At the Fermi level it is so large that the named shells are a poor description. Most metals' empty p shells aren't projected on, so their neighbours' counts and shares take in part of that weight."]}, "run_times": {"this_property": ["Our DFT code, r²SCAN+rVV10 single point with density of states, 2 runs (4 atoms, 10×10×10 k-mesh, 18×18×18 k-mesh for the density of states): 34 to 40 s each on 16 vCPUs (AMD EPYC).", "Of these, the runs added for the analysis of the shells (methods run: r²SCAN+rVV10) used 11 vCPU-minutes.", "Of these, the runs added for the analysis of the Fermi level (methods run: r²SCAN+rVV10) used 9.1 vCPU-minutes.", "A calculation may also rest on runs that weren't added for it."]}}